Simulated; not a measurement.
{"formula": "Na3P4", "space_group": "R-3c", "property": "refractive index and optical absorption", "method": {"name": "r²SCAN by independent particles, moved to HSE06's gap, without excitons, local fields, phonons or spin–orbit coupling", "program": "dft", "known_error": "In our tests on 54 crystals with direct gaps over 1.2 eV, it missed the refractive index measured below the gap by 3% on average, while Abbe numbers were about a quarter too high, and absorption near the edge was often only half the measured."}, "notes": ["The onsets share the error of HSE06's gap. In our tests on 150 semiconductors to which it gave 1 to 4 eV, HSE06 missed the measured gap by 0.3 eV on average, and was up to about 1 eV too narrow in ionic ones.", "Coordinates of k are in the reciprocal axes of the conventional cell.", "The remaining notes are on the crystal's structure and ground state.", "The gap in r²SCAN is typically 20 to 30% too narrow, by our tests."], "values": {"refractive_index_at_long_wavelengths": 2.53, "electronic_permittivity": 6.43, "refractive_index_at_589_nm": 2.89, "refractive_index_at_589_nm_by_polarisation": {"across c": 3.05, "along c": 2.54}, "birefringence_at_long_wavelengths": 0.334, "birefringence_at_589_nm": 0.508, "abbe_number": null, "onset_of_direct_absorption_at_1_per_μm_eV": 2.33, "onset_above_band_gap_eV": 0.23, "onset_of_direct_absorption_at_10_per_μm_eV": 2.69, "direct_absorption_at_589_nm_per_μm": 0, "efficiency_of_an_ideal_solar_cell_0.5_μm_thick_by_direct_absorption_percent": 13.8}, "structure": {"cell": {"a": 8.431, "c": 31.936}, "sites": [["Na", "36f", -0.0003, 0.3973, 0.3677], ["P", "12c", 0, 0, 0.0863], ["P", "36f", 0.0195, 0.2574, 0.8902]], "relaxed_in": "r²SCAN", "starting_structure": "a calculated one from the Open Quantum Materials Database"}, "ground_state": {"method": "r²SCAN", "program": "dft", "energy_above_hull_meV_per_atom": 44, "magnetic_order": "none"}, "notes_on_the_results": {"notes": ["Every transition is moved up by 0.44 eV, which makes the least direct gap 2.25 eV, as in HSE06. The band gap in HSE06 is 2.09 eV, and without phonons nothing is absorbed between the two.", "The transition across r²SCAN's least direct gap, at a point near k = (0.14, 0.14, 0), is forbidden or nearly so: its Kane energy 2|p|²/m is under 0.01 eV. The first transition at that point whose mean Kane energy is 1 eV or more lies 1.39 eV higher.", "The polarisations' onsets lie close together: their spread, from where one reaches 1 per μm to where all do, is 0.02 eV.", "Up to 9 eV, the mean ε₂, smoothed by 0.1 eV, has peaks of 7.4 at 3.2 eV, 7.9 at 4.4 eV, 9.0 at 5.6 eV and 7.2 at 7.6 eV.", "The mean index rises by 0.5152 from 656 to 486 nm, for an Abbe number of 3.7, which doesn't count, since the crystal absorbs at or near those wavelengths.", "Sunlight (AM1.5G) offers 12.6 mA/cm² above the band gap of 2.09 eV, of which a film 500 nm thick on a mirror, with no reflection at its front, absorbs 8.4 by direct transitions. With only the radiative loss of a perfect absorber with that gap, a film's efficiency would be 13.8%."]}, "run_times": {"this_property": ["HSE06 single point with band energies (28 atoms, 16 k-points, bands at 5 k-points): 61 s on 16 vCPUs (Intel Xeon).", "r²SCAN single point with independent-particle optics (28 atoms, 36 k-points, 215 bands, k·p interpolation between the k-points): 2.4 min on 4 vCPUs (Intel Xeon).", "r²SCAN single point with independent-particle optics (28 atoms, 36 k-points, 1 k-point for the optics, 48 empty bands): 29 s on 4 vCPUs (Intel Xeon).", "Together these used 28 vCPU-minutes."]}}